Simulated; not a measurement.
{"formula": "C14H17ClO3S", "space_group": "P2_1", "property": "electric field gradients and quadrupole couplings", "method": {"name": "r²SCAN+rVV10", "program": "dft", "known_error": "In our tests on 74 crystals, 83 quadrupole couplings of various elements lay typically 10% from the measured ones, and within 25% four times in five, though small ones can be far off."}, "notes": ["The gradients are for atoms at rest. Vzz is the tensor's principal value of largest size. A coupling is the size of eQVzz/h, for the isotope's tabulated quadrupole moment Q (Stone, IAEA, INDC(NDS)-0833, 2021). A site's number counts its element's sites in the structure's order.", "Our tests had no ²H. Where water or a CH₃, NH₃ or NH₄ group turns, a measured coupling is an average, and can be far smaller.", "The remaining notes are on the crystal's structure and ground state.", "In a crystal of molecules, the gap in r²SCAN+rVV10 was typically 35 to 45% narrower than by G₀W₀ in our tests."], "caution": "Some of these results are doubtful; see the notes after them.", "structure": {"cell": {"a": 6.767, "b": 8.225, "c": 12.719, "beta": 98.34}, "sites": [["C", "2a", 0.0141, 0, 0.4111], ["C", "2a", 0.0292, 0.0223, 0.9209], ["C", "2a", 0.0247, 0.4247, 0.4962], ["C", "2a", 0.1406, 0.5675, 0.6591], ["C", "2a", 0.183, 0.9317, -0.0018], ["C", "2a", 0.2194, 0.4178, 0.4733], ["C", "2a", 0.2517, 0.0505, 0.0884], ["C", "2a", 0.3366, 0.5594, 0.6369], ["C", "2a", 0.3615, 0.8194, 0.2222], ["C", "2a", 0.375, 0.4856, 0.5429], ["C", "2a", 0.3885, 0.0931, 0.7219], ["C", "2a", 0.3941, 0.4483, 0.8704], ["C", "2a", 0.4122, 0.9817, 0.1738], ["C", "2a", 0.4897, 0.1963, 0.8117], ["H", "2a", 0.0958, 0.8717, 0.5585], ["H", "2a", 0.0989, 0.5529, 0.0402], ["H", "2a", 0.0953, 0.1298, 0.8904], ["H", "2a", 0.1104, 0.6279, 0.7307], ["H", "2a", 0.1102, 0.8262, 0.0287], ["H", "2a", 0.1651, 0.0094, 0.3927], ["H", "2a", 0.1225, 0.0861, 0.1255], ["H", "2a", 0.2072, 0.7833, 0.1961], ["H", "2a", 0.2505, 0.3588, 0.4013], ["H", "2a", 0.2853, 0.0068, 0.7495], ["H", "2a", 0.3091, 0.1698, 0.6593], ["H", "2a", 0.31, 0.1604, 0.0551], ["H", "2a", 0.3293, 0.7722, 0.924], ["H", "2a", 0.3817, 0.8263, 0.3087], ["H", "2a", 0.4448, 0.6208, 0.1216], ["H", "2a", 0.5033, 0.0241, 0.6892], ["H", "2a", 0.5264, 0.4816, 0.5244], ["O", "2a", 0.2927, 0.5458, 0.9105], ["O", "2a", 0.337, 0.295, 0.8535], ["O", "2a", 0.3512, 0.882, 0.9523], ["S", "2a", 0.4659, 0.1462, 0.2735], ["Cl", "2a", 0.0661, 0.402, 0.193]], "relaxed_in": "r²SCAN+rVV10", "starting_structure": "a measured one from the Crystallography Open Database"}, "values": {"sites": {"C1": {"Vzz_1e21_V_per_m2": 3.09, "asymmetry": 0.09}, "C2": {"Vzz_1e21_V_per_m2": 4.94, "asymmetry": 0.19}, "C3": {"Vzz_1e21_V_per_m2": 3.28, "asymmetry": 0.09}, "C4": {"Vzz_1e21_V_per_m2": 3.15, "asymmetry": 0.17}, "C5": {"Vzz_1e21_V_per_m2": 2.99, "asymmetry": 0.3}, "C6": {"Vzz_1e21_V_per_m2": 3.09, "asymmetry": 0.07}, "C7": {"Vzz_1e21_V_per_m2": 1.38, "asymmetry": 0.53}, "C8": {"Vzz_1e21_V_per_m2": -2.47, "asymmetry": 0.24}, "C9": {"Vzz_1e21_V_per_m2": -0.96, "asymmetry": 0.92}, "C10": {"Vzz_1e21_V_per_m2": 2.89, "asymmetry": 0.23}, "C11": {"Vzz_1e21_V_per_m2": 0.89, "asymmetry": 0.59}, "C12": {"Vzz_1e21_V_per_m2": 3.67, "asymmetry": 0.93}, "C13": {"Vzz_1e21_V_per_m2": 2.02, "asymmetry": 0.35}, "C14": {"Vzz_1e21_V_per_m2": 5.14, "asymmetry": 0.2}, "H1": {"Vzz_1e21_V_per_m2": 2.87, "asymmetry": 0.06, "isotope": "2H", "quadrupole_coupling_size_MHz": 0.198, "highest_NQR_line_MHz": 0.152}, "H2": {"Vzz_1e21_V_per_m2": 2.66, "asymmetry": 0.06, "isotope": "2H", "quadrupole_coupling_size_MHz": 0.184, "highest_NQR_line_MHz": 0.14}, "H3": {"Vzz_1e21_V_per_m2": 2.66, "asymmetry": 0.06, "isotope": "2H", "quadrupole_coupling_size_MHz": 0.184, "highest_NQR_line_MHz": 0.141}, "H4": {"Vzz_1e21_V_per_m2": 2.83, "asymmetry": 0.06, "isotope": "2H", "quadrupole_coupling_size_MHz": 0.196, "highest_NQR_line_MHz": 0.15}, "H5": {"Vzz_1e21_V_per_m2": 2.63, "asymmetry": 0.04, "isotope": "2H", "quadrupole_coupling_size_MHz": 0.182, "highest_NQR_line_MHz": 0.138}, "H6": {"Vzz_1e21_V_per_m2": 2.86, "asymmetry": 0.06, "isotope": "2H", "quadrupole_coupling_size_MHz": 0.197, "highest_NQR_line_MHz": 0.151}, "H7": {"Vzz_1e21_V_per_m2": 2.7, "asymmetry": 0.05, "isotope": "2H", "quadrupole_coupling_size_MHz": 0.187, "highest_NQR_line_MHz": 0.142}, "H8": {"Vzz_1e21_V_per_m2": 2.79, "asymmetry": 0.02, "isotope": "2H", "quadrupole_coupling_size_MHz": 0.193, "highest_NQR_line_MHz": 0.145}, "H9": {"Vzz_1e21_V_per_m2": 2.86, "asymmetry": 0.07, "isotope": "2H", "quadrupole_coupling_size_MHz": 0.198, "highest_NQR_line_MHz": 0.152}, "H10": {"Vzz_1e21_V_per_m2": 2.78, "asymmetry": 0.03, "isotope": "2H", "quadrupole_coupling_size_MHz": 0.192, "highest_NQR_line_MHz": 0.146}, "H11": {"Vzz_1e21_V_per_m2": 2.75, "asymmetry": 0.04, "isotope": "2H", "quadrupole_coupling_size_MHz": 0.19, "highest_NQR_line_MHz": 0.144}, "H12": {"Vzz_1e21_V_per_m2": 2.64, "asymmetry": 0.05, "isotope": "2H", "quadrupole_coupling_size_MHz": 0.183, "highest_NQR_line_MHz": 0.14}, "H13": {"Vzz_1e21_V_per_m2": 3.63, "asymmetry": 0.16, "isotope": "2H", "quadrupole_coupling_size_MHz": 0.251, "highest_NQR_line_MHz": 0.198}, "H14": {"Vzz_1e21_V_per_m2": 2.75, "asymmetry": 0.03, "isotope": "2H", "quadrupole_coupling_size_MHz": 0.19, "highest_NQR_line_MHz": 0.144}, "H15": {"Vzz_1e21_V_per_m2": 2.62, "asymmetry": 0.07, "isotope": "2H", "quadrupole_coupling_size_MHz": 0.181, "highest_NQR_line_MHz": 0.139}, "H16": {"Vzz_1e21_V_per_m2": 2.81, "asymmetry": 0.04, "isotope": "2H", "quadrupole_coupling_size_MHz": 0.194, "highest_NQR_line_MHz": 0.147}, "H17": {"Vzz_1e21_V_per_m2": 2.9, "asymmetry": 0.06, "isotope": "2H", "quadrupole_coupling_size_MHz": 0.2, "highest_NQR_line_MHz": 0.153}, "O1": {"Vzz_1e21_V_per_m2": -13.0, "asymmetry": 0.31, "isotope": "17O", "quadrupole_coupling_size_MHz": 8.05, "highest_NQR_line_MHz": 2.37}, "O2": {"Vzz_1e21_V_per_m2": 13.9, "asymmetry": 0.45, "isotope": "17O", "quadrupole_coupling_size_MHz": 8.64, "highest_NQR_line_MHz": 2.5}, "O3": {"Vzz_1e21_V_per_m2": 16.2, "asymmetry": 0.98, "isotope": "17O", "quadrupole_coupling_size_MHz": 10.0, "highest_NQR_line_MHz": 2.65}, "S": {"Vzz_1e21_V_per_m2": -28.3, "asymmetry": 0.56, "isotope": "33S", "quadrupole_coupling_size_MHz": 47.4, "highest_NQR_line_MHz": 24.9}, "Cl": {"Vzz_1e21_V_per_m2": 34.0, "asymmetry": 0.06, "Vzz_axis": "towards a neighbouring C", "isotope": "35Cl", "quadrupole_coupling_size_MHz": 67.2, "highest_NQR_line_MHz": 33.6}}}, "ground_state": {"method": "r²SCAN+rVV10", "program": "dft", "energy_above_hull_meV_per_atom": 167, "magnetic_order": "none"}, "notes_on_the_results": {"notes": ["Among the atoms of Cl, Vzz lies along 2 different directions.", "By Löwdin's projections, Cl's p orbital along the axis of Vzz holds 1.30 electrons, and the two across it 1.96 each on average. These counts move charge from anions to cations, so they compare only between sites with like neighbours, and to about 0.03 electron. In our tests such counts followed large changes of a gradient, but not always those of about 10%.", "Where the asymmetry is near 1, Vzz's sign and axis say little."]}, "run_times": {"this_property": ["r²SCAN+rVV10 single point with electric field gradients (72 atoms, 75 k-points): 33 s on 16 vCPUs (AMD EPYC).", "r²SCAN+rVV10 single point (72 atoms, 75 k-points): 82 s on 16 vCPUs (AMD EPYC).", "Together these used 31 vCPU-minutes."]}}